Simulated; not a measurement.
{"formula": "KMgP3O9", "space_group": "P-6c2", "property": "point defect", "of": {"defect": "interstitial K"}, "method": {"name": "HSE06 supercell at one k-point, with the atoms held where r²SCAN left them after a search in PBEsol, and corrected for its size", "program": "VASP 6.6.1, with our DFT code for the band gap and the permittivities, and pydefect 0.10.1 for the correction"}, "notes": ["Charges from +1 to −1 were calculated, in a supercell of 84 atoms whose images lie 9.8 Å apart. There, at one mean-value k-point, away from Γ, VASP relaxed six defect structures with PBEsol, and then, with r²SCAN, the best at each charge that the defect held. A relaxation stops, often at its first step in the second functional, once it is predicted to gain under 4 meV more in the first or 8 meV in the second, and that gain is counted. One that runs out of steps may have up to 50 meV left. The size correction (after Kumagai and Oba) uses a static permittivity of 4.9 to 5.3 by axis.", "Only its likeliest places were calculated, so a lower one may have been missed. Only the nearest neighbours are listed, so longer bonds may be left out.", "The remaining notes are on the crystal's structure and ground state.", "A real form can lie above another if it is made at high pressure or temperature. DFT can also misrank two forms, as r²SCAN puts rutile above anatase, and hcp Co above bcc.", "The gap in r²SCAN is typically 20 to 30% too narrow, by our tests."], "caution": "Some of these results are doubtful; see the notes after them.", "structure": {"cell": {"a": 6.623, "c": 9.822}, "sites": [["K", "2a", 0, 0, 0], ["Mg", "2c", "1/3", "2/3", 0], ["P", "6k", 0.4416, 0.049, 0.25], ["O", "6k", 0.4275, 0.2839, 0.25], ["O", "12l", 0.0741, 0.4115, 0.12]], "relaxed_in": "r²SCAN", "starting_structure": "a measured one from the Crystallography Open Database"}, "values": {"host_band_gap_eV": 7.01, "stable_charges": [1, 0], "further_charges_may_be_stable": true, "transition_levels": [{"charges": "+1/0", "above_valence_band_eV": 5.97, "below_conduction_band_eV": 1.05}]}, "ground_state": {"method": "r²SCAN", "program": "our DFT code", "energy_above_hull_meV_per_atom": 6, "magnetic_order": "none"}, "notes_on_the_results": {"notes": ["VASP then ran HSE06 on two of the defect's structures and on the perfect cell, with the atoms held. Those are the states that were stable in r²SCAN or might become so, and the hybrid hasn't tested any other charge. The valence-band top is the perfect cell's highest level, moved by r²SCAN's step from its k-point to the true top, and the gap of 7.0 eV is HSE06's by our DFT code.", "As the Fermi level rises through the gap, the defect's charge goes from +1 to 0. (+1/0) lies 5.97 eV above the valence-band top and 1.05 eV below the conduction-band bottom. No negative state was found to be stable in the gap (but no starting structure put a second electron into the first one's distortion).", "Counting from the valence-band top, the study from r²SCAN's energies, in the same gap, has (+1/0) at 4.62 eV. That study's energy at a charge of 0 isn't plain r²SCAN's, whose self-interaction tends to spread a carrier. The trapped electron's energy is taken from its orbital, as calculated in the same structure without that carrier. Not all of that study's levels are settled.", "At a charge of +1, it has 12 O at 2.67 to 3.04 Å and 6 P at 3.12 Å. At a charge of 0, with one unpaired electron and 62% of the atoms' spin on one P and one O, it has 12 O at 2.68 to 3.14 Å and 6 P at 3.04 to 3.21 Å.", "With self-interaction taken out, the study in r²SCAN traps an electron 2.40 eV from the conduction-band bottom, at a charge of 0. Methods can differ by half an eV or more on such a carrier, even on one structure.", "HSE06 often makes so wide a gap too narrow, by a few tenths of an eV or, in the widest, by over 2 eV, so levels may lie further from one edge or both than is given, and one just inside the true gap may be missed.", "The remaining notes are on the crystal's structure and ground state.", "The crystal lies 6 meV per atom above another structure of this formula, one from our own calculations in space group R3."], "on_the_method": {"known_error": "This sort of defect wasn't checked systematically, but donors' levels deeper than 0.1 eV were 0.3 eV from measured ones on average, and anion vacancies' 0.5 eV."}}, "run_times": {"this_property": ["Our DFT code, r²SCAN single point (28 atoms, 48 k-points): 18 s on 4 vCPUs (AMD EPYC).", "Our DFT code, HSE06 single point with band energies (28 atoms, 18 k-points, bands at 1 k-point): 48 s on 16 vCPUs (AMD EPYC).", "Our DFT code, r²SCAN single point with band energies (28 atoms, 75 k-points, bands at 4 k-points): 18 s on 4 vCPUs (AMD EPYC).", "Our DFT code, r²SCAN DFPT Γ-point phonons, permittivity and Born charges with their ground state (28 atoms, 48 k-points, further k-points of its own for the field's response): 70 s on 16 vCPUs (AMD EPYC).", "pydefect, finite-size charge corrections, 13 runs: 2 to 6 s each on 4 vCPUs, summing to 34 s.", "Its runs, timed or not, include those on the perfect crystal, and the semilocal search for the defect's structures."]}}